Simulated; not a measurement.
{"formula": "Ta2MoS6", "space_group": "C2/m", "property": "electric field gradients and quadrupole couplings", "method": {"name": "r²SCAN+rVV10", "program": "dft", "known_error": "In our tests on 74 crystals, 83 quadrupole couplings of various elements lay typically 10% from the measured ones, and within 25% four times in five, though small ones can be far off."}, "notes": ["The gradients are for atoms at rest. Vzz is the tensor's principal value of largest size. A coupling is the size of eQVzz/h, for the isotope's tabulated quadrupole moment Q (Stone, IAEA, INDC(NDS)-0833, 2021). A site's number counts its element's sites in the structure's order.", "Spin–orbit coupling is left out, which can move the gradients at and beside Ta. In our tests it moved some heavy elements' by next to nothing, and Bi's in Bi₂Se₃ by over half."], "caution": "Some of these results are doubtful; see the notes after them.", "structure": {"cell": {"a": 15.617, "b": 3.367, "c": 7.124, "beta": 109.67}, "sites": [["Ta", "4i", 0.35, 0, 0.7008], ["Mo", "2a", 0, 0, 0], ["S", "4i", 0.1681, 0, 0.0736], ["S", "4i", 0.1722, 0, 0.5663], ["S", "4i", 0.4925, 0, 0.2463]], "relaxed_in": "r²SCAN+rVV10", "starting_structure": "a calculated one from the Alexandria database"}, "values": {"sites": {"Ta": {"Vzz_1e21_V_per_m2": -14.5, "asymmetry": 0.3, "isotope": "181Ta", "quadrupole_coupling_size_MHz": 1113, "highest_NQR_line_MHz": 236}, "Mo": {"Vzz_1e21_V_per_m2": -10.4, "asymmetry": 0.22, "isotope": "95Mo", "quadrupole_coupling_size_MHz": 5.53, "highest_NQR_line_MHz": 1.64}, "S1": {"Vzz_1e21_V_per_m2": 5.84, "asymmetry": 0.03, "Vzz_axis": "at 89° to its shortest bond (to Ta)", "isotope": "33S", "quadrupole_coupling_size_MHz": 9.8, "highest_NQR_line_MHz": 4.9}, "S2": {"Vzz_1e21_V_per_m2": -1.83, "asymmetry": 0.32, "Vzz_axis": "at 65° to its shortest bond (to Ta)", "isotope": "33S", "quadrupole_coupling_size_MHz": 3.07, "highest_NQR_line_MHz": 1.56}, "S3": {"Vzz_1e21_V_per_m2": -6.48, "asymmetry": 0.22, "Vzz_axis": "along a (towards a neighbouring Ta)", "isotope": "33S", "quadrupole_coupling_size_MHz": 10.9, "highest_NQR_line_MHz": 5.48}}}, "ground_state": {"method": "r²SCAN+rVV10", "program": "dft", "energy_above_hull_meV_per_atom": 63, "magnetic_order": "none"}, "notes_on_the_results": {"notes": ["By Löwdin's projections, S1's p orbital along the axis of Vzz holds 1.39 electrons, and the two across it 1.50 each on average; S2's p orbital along the axis of Vzz holds 1.57 electrons, and the two across it 1.49 each on average; S3's p orbital along the axis of Vzz holds 1.53 electrons, and the two across it 1.41 each on average. These counts move charge from anions to cations, so they compare only between sites with like neighbours, and to about 0.03 electron. In our tests an imbalance of under 0.2 electron followed the gradient poorly.", "At Ta and Mo, a coarser mesh of k-points may change the gradient by up to a quarter, or by 0.04 × 10²¹ V/m² where it is small.", "The remaining notes are on the crystal's structure and ground state.", "Another structure of this formula, one from the Materials Project in space group Cm, lies 47 meV per atom below the crystal."]}, "run_times": {"this_property": ["r²SCAN+rVV10 single point with electric field gradients, 2 runs (9 atoms): 23 s (1,323 k-points) and 25 s (2,450 k-points) on 16 vCPUs.", "r²SCAN+rVV10 single point (9 atoms, 525 k-points): 11 s on 16 vCPUs (AMD EPYC).", "Together these used 16 vCPU-minutes."]}}